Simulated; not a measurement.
{"material": "amorphous Hf₅₈Al₄₂ oxynitride with 7% N", "nominal_atomic_percent": {"Al": 15.39, "Hf": 21.25, "N": 4.44, "O": 58.93}, "how_its_cells_were_made": "The learned potential PET-MAD-S 1.6 cooled 6 melts of about 101 atoms (starting temperature 3700 to 4400 K) at 81 to 97 K/ps, with its pressure corrected to DFT's, to 45% of their starting temperature, and then to 300 K in a few ps. VASP, in r²SCAN+rVV10 without spin, then relaxed each glass's atoms and volume at 0 K. Springs kept the hot anions from pairing. So fast a quench leaves more disorder than a real glass has, and the composition may really crystallise or unmix.", "cell": "Number 3 of 6. One cell's values scatter about the glass's.", "atoms_in_the_cell": {"Al": 16, "Hf": 21, "N": 4, "O": 60}, "structure": {"method": "A learned potential's quench, last relaxed in r²SCAN+rVV10 by our DFT code.", "cubic_cell_side_angstrom": 10.67, "positions_angstrom": {"Al": [[5.88, 1.01, 6.61], [5.59, 7.0, 5.49], [0.56, 9.54, 1.95], [3.43, 0.82, 8.47], [8.23, 8.0, 5.82], [5.05, 4.68, 4.24], [7.91, 8.01, 9.01], [3.53, 3.39, 6.25], [2.7, 6.13, 4.97], [6.45, 2.03, 3.13], [8.08, 0.28, 9.15], [3.34, 1.63, 2.49], [5.26, 6.97, 10.17], [7.46, 5.25, 9.54], [9.31, 7.78, 2.55], [10.0, 3.62, 0.16]], "Hf": [[4.97, 4.26, 8.61], [2.54, 6.52, 8.38], [10.07, 5.13, 4.99], [1.49, 1.65, 10.67], [1.38, 4.36, 2.46], [0.16, 9.71, 8.86], [2.94, 9.3, 10.49], [5.51, 1.2, 0.33], [1.52, 1.2, 4.72], [3.61, 7.63, 2.56], [5.39, 9.17, 8.15], [6.87, 9.76, 3.57], [7.55, 4.97, 1.92], [10.62, 6.66, 10.33], [9.03, 0.48, 6.27], [1.29, 3.63, 7.97], [7.04, 3.72, 6.23], [0.75, 8.35, 5.35], [3.9, 9.71, 5.09], [9.56, 1.89, 3.05], [4.29, 4.31, 1.0]], "N": [[4.55, 10.56, 9.65], [1.25, 8.01, 9.46], [5.19, 3.14, 10.25], [3.14, 4.64, 7.56]], "O": [[7.51, 1.79, 6.31], [8.9, 6.11, 2.79], [8.89, 9.36, 9.49], [2.55, 8.04, 4.33], [2.04, 2.58, 3.28], [7.9, 0.98, 3.73], [10.62, 8.57, 3.51], [6.97, 7.62, 4.68], [2.97, 5.67, 2.1], [4.73, 8.24, 6.39], [2.22, 8.88, 1.74], [2.47, 3.33, 0.94], [3.9, 5.59, 10.02], [8.21, 4.59, 5.02], [8.01, 8.86, 2.31], [4.37, 6.46, 4.28], [10.32, 3.73, 3.49], [0.23, 5.03, 0.88], [2.66, 2.31, 9.02], [6.38, 8.37, 9.75], [4.8, 2.57, 2.16], [8.79, 6.54, 9.4], [1.19, 5.73, 4.08], [5.97, 6.06, 8.73], [7.36, 1.09, 10.45], [0.18, 2.88, 9.5], [10.22, 1.55, 5.13], [2.16, 2.3, 6.33], [4.9, 8.93, 3.45], [7.4, 8.07, 7.35], [3.87, 8.02, 8.95], [3.35, 0.6, 3.9], [10.5, 2.34, 1.24], [0.61, 10.43, 0.3], [1.96, 10.64, 8.94], [5.75, 0.03, 5.15], [1.94, 6.91, 6.45], [9.52, 0.78, 8.23], [9.73, 7.08, 5.65], [7.18, 4.04, 8.21], [0.96, 5.41, 8.98], [10.44, 9.41, 6.89], [5.64, 4.97, 2.59], [7.77, 3.03, 2.36], [4.34, 7.95, 0.73], [6.51, 5.89, 0.41], [6.82, 0.01, 7.87], [5.03, 2.67, 7.0], [10.34, 8.0, 1.12], [3.08, 0.73, 0.98], [4.23, 0.13, 7.04], [0.37, 0.4, 2.98], [8.44, 4.33, 0.08], [3.38, 4.35, 4.8], [8.4, 9.63, 5.19], [5.71, 5.27, 5.92], [0.02, 4.18, 6.56], [6.0, 0.48, 2.23], [5.88, 3.07, 4.51], [1.87, 10.1, 5.61]]}}, "density": {"method": "The volume that VASP's r²SCAN+rVV10 gave after the learned potential's quench.", "known_error": "It was 4% from the measured density (root mean square) in 45 oxide glasses and dense films.", "g_per_cm3": 7.1}, "thermal_conductivity": {"method": "Calculated by the harmonic theory of Allen and Feldman, in r²SCAN+rVV10 without spin, by our plane-wave PAW DFT code. That relaxed the cell's atoms again at its volume, to 0.003 eV/Å, and found its force constants by perturbation theory, at 500 eV and Γ. They were interpolated to 4×4×4 wavevectors, with the long-ranged forces of the Born charges. A mode's diffusivity sums its couplings to the others by the heat flux, and we gave that sum's delta function a Gaussian's standard deviation of 1.3 meV, which is four spacings of the lower half of the modes. The modes have Bose–Einstein statistics, and the structure is frozen at every temperature. Anharmonicity, the long free paths of sound waves, any electrons' heat and a film's interfaces are left out.", "known_error": "It usually reads low, and it failed its check on films. For about 55 bulk oxide glasses at room temperature, it gave a median 0.8 of the measured value, and 0.65 to 1.1 for eight in ten. About a quarter of those were measured as diffusivities, which we multiplied by our own heat capacities. For 19 oxide and nitride films the median was 0.8 too, but that range was 0.5 to 1.6, and it predicted the changes between one laboratory's films no better than assuming none. In–Zn and In–Ga–Zn oxides read 0.45 to 0.75, and no oxide of Hf or Zr could be checked. Other temperatures are nearly unchecked, and the cold values can be much lower still, as Si₃N₄'s was at 100 K.", "at_300_k_w_per_m_k": 0.786, "along_x_y_and_z_at_300_k_w_per_m_k": [0.777, 0.828, 0.753], "by_temperature_w_per_m_k": {"100 K": 0.363, "150 K": 0.511, "200 K": 0.628, "250 K": 0.719, "300 K": 0.786, "400 K": 0.874, "500 K": 0.926, "600 K": 0.957}}, "dielectric_response": {"method": "Perturbation theory in r²SCAN+rVV10 by our DFT code, on a shifted 2×2×2 mesh, with the ions' part from the harmonic modes at Γ. One soft mode can dominate that part in a cell.", "known_error": "These weren't themselves checked against measurements. In 356 oxide cells both constants were a median 2% above those of a method in VASP, whose static constant erred by about 25% against measured oxides. That one was 1.6 to 1.8 times too high for five of nine films with much La or Zr, and only 0.4 to 0.6 of the four highest measured constants, those of Nb₂O₅, SrTa₂O₆, LaLuO₃ and a bismuth borate.", "electronic_dielectric_constant": 3.85, "static_dielectric_constant": 13.9, "mean_born_charges_e": {"Al": 2.92, "Hf": 4.73, "N": -2.85, "O": -2.24}}, "run_times": ["r²SCAN+rVV10 relaxation, perturbation theory with a field and Allen–Feldman sums in our DFT code (101 atoms): 730 s on 16 vCPUs (AMD EPYC)."]}